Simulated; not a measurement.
{"formula": "GdAg2FeO4", "space_group": "P-3m1", "property": "relaxed structure and formation energy", "method": {"name": "r²SCAN+U (U = 2.5 eV on Fe)", "program": "dft", "known_error": "On oxides and halides with a U in our tests, it missed measured formation enthalpies by 0.03 eV per atom and volumes by 1% on average. Its competing phases and elements may have used any of our builds. Put on one zero, their energies agreed within 0.13 meV per atom in nine of ten, but about one magnetic run in fifty ended in another state."}, "notes": ["A learned potential took the relaxation's first steps, and DFT finished it. No distortion of lower symmetry was looked for, except any that an order of spins or orbitals brings, so the crystal may be unstable against one.", "The hull is built from a list of measured and predicted phases of these elements, in the same method. Most of those were relaxed by a learned potential and then loosely by DFT, which in a few left the potential's cell as it was.", "The energies of the metals with a U, and of O₂, F₂ and Cl₂, each have a shift that is fitted to measured formation enthalpies.", "A label such as O1 counts that element's sites, in the structure's order.", "Our list of phases has no other structure of this formula, so none was compared.", "Its gap is called direct or indirect in the zone of the magnetic cell, which is 4 times as large as the crystal's primitive cell and folds its bands.", "In our tests on oxides, the gap in r²SCAN with a U missed measured ones by 0.5 eV on average, and was about as often too wide as too narrow.", "r²SCAN+U can choose the wrong magnetic order, or give one to a crystal that really has none."], "caution": "Some of these results are doubtful; see the notes after them.", "structure": {"cell": {"a": 3.327, "c": 12.442}, "sites": [["Ag", "2d", "1/3", "2/3", 0.2611], ["Gd", "1a", 0, 0, 0], ["Fe", "1b", 0, 0, 0.5], ["O", "2d", "1/3", "2/3", 0.095], ["O", "2d", "1/3", "2/3", 0.4274]], "relaxed_in": "r²SCAN+U (U = 2.5 eV on Fe)", "before_relaxation": {"source": "a calculated one from the Open Quantum Materials Database", "space_group": "P-3m1", "cell": {"a": 3.305, "c": 12.517}, "sites": [["Ag", "2d", "1/3", "2/3", 0.2605], ["Gd", "1a", 0, 0, 0], ["Fe", "1b", 0, 0, 0.5], ["O", "2d", "1/3", "2/3", 0.0945], ["O", "2d", "1/3", "2/3", 0.4262]]}}, "values": {"formation_energy_eV_per_atom": -1.687, "energy_above_hull_meV_per_atom": 146, "band_gap_eV": 1.6, "gap_is_direct": true, "least_direct_gap_eV": 1.6, "density_g_per_cm3": 6.86, "volume_Å3_per_atom": 14.91, "magnetic_order": "antiferromagnetic", "kind_of_order_is_decided_in_this_method": true, "net_moment_μB_per_formula_unit": 0.0, "dimensions_of_bonding": 3, "is_polar": false, "nearest_neighbours_Å": {"Ag–O": 2.07, "Fe–O": 2.12, "Gd–O": 2.26}, "neighbours": {"Ag": "2 O at 2.07 Å (180° apart)", "Gd": "6 O at 2.26 Å [GdO₆ octahedron, angles 85 to 95°]", "Fe": "6 O at 2.12 Å", "O1": "1 Ag at 2.07 Å and 3 Gd at 2.26 Å", "O2": "1 Ag at 2.07 Å and 3 Fe at 2.12 Å"}, "shortest_distances_of_other_pairs_Å": {"Ag–Ag": 3.33, "Gd–Gd": 3.33, "Fe–Fe": 3.33, "Ag–Fe": 3.54, "Ag–Gd": 3.77}, "lowest_mixture_of_other_formulas": [{"formula": "GdFeO3", "space_group": "Pnma", "share_of_atoms": 0.625, "formation_energy_eV_per_atom": -2.815, "structure_is_from": "the Materials Project"}, {"formula": "Ag2O", "space_group": "Pn-3m", "share_of_atoms": 0.375, "formation_energy_eV_per_atom": -0.197, "structure_is_from": "the Materials Project"}], "energy_above_that_mixture_meV_per_atom": 146}, "notes_on_the_results": {"notes": ["Through its 6 O, Gd shares edges with 6 Gd. Through its 6 O, Fe shares edges with 6 Fe. That count leaves out Ag.", "The formation energy is relative to fcc Ag, ferromagnetic hcp Gd, Fe's fitted energy and O₂'s fitted energy.", "A non-collinear magnetic order, of which none was calculated, is likely to be lower.", "In its magnetic order, a distortion shifts atoms by up to 0.02 Å, which is averaged out in the structure that is given.", "Occupations of the d shells' natural orbitals, out of 1 for each spin, with U = 2.5 eV on Fe: Fe, majority 1.00 × 2, 0.99 × 3 and minority 0.28 × 2, 0.07 × 2, 0.06."]}, "run_times": {"relaxation_and_ground_state": ["The learned potential PET-OMat, first guess at the structure, which DFT may not use (8 atoms): 11 s on 4 vCPUs (AMD EPYC).", "r²SCAN+U single point, 11 runs (spin-polarised): from 10 s (8 atoms, 72 k-points, light settings) to 46 s (8 atoms, 363 k-points) on 4 vCPUs (Intel Xeon), summing to 4.5 min.", "r²SCAN+U single point, 6 runs (spin-polarised): from 22 s (32 atoms, 24 k-points, light settings) to 56 s (32 atoms, 108 k-points) on 16 vCPUs (Intel Xeon), summing to 3.2 min.", "r²SCAN+U relaxation (8 atoms, 98 k-points, spin-polarised, 5 steps): 39 s on 4 vCPUs (Intel Xeon).", "r²SCAN+U relaxation, 2 runs (spin-polarised, 4 steps): 14 s (16 atoms, 40 k-points) and 33 s (32 atoms, 24 k-points) on 16 vCPUs (Intel Xeon).", "r²SCAN+U single point with band energies, 2 runs (32 atoms, 108 k-points, spin-polarised): 92 s (bands at 44 k-points) and 2.9 min (bands at 77 k-points) on 16 vCPUs (Intel Xeon).", "Together these used 2.6 vCPU-hours."]}}